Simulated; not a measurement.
{"material": "amorphous Ga₀.₆Mg₀.₄O₁.₁₁N₀.₁₂ on GaN", "family": "amorphous insulators on GaN and silicon carbide", "design": {"channel": "GaN", "host": "Ga", "guest": "Mg", "share": 0.4, "nitrogen": 0.1}, "what": "one periodic stack of amorphous Ga₀.₆Mg₀.₄O₁.₁₁N₀.₁₂ and GaN(0001), with two interfaces", "formula": "Ga156Mg24H18N128O75", "method": "Quenched from the melt with the learned potential PET-MAD, and partly relaxed in r²SCAN with the channel's inner planes held. The barriers use this stack's line-up, HSE06 edges for the channel, and dielectric-dependent PBE0 edges for the vibrating glass. The channel is two mirrored halves, whose backs are capped with hydrogen and face each other across a gap.", "check_against_measurements": {"summary": "Barriers for holes were compared with 18 photoemission values from three groups, mostly of simple oxides on GaN. A change of insulator within one group's values was 0.63 eV off, against 1.03 eV for predicting no change, but among the metal oxides alone it was hardly better than predicting no change. Barriers for electrons failed the same check (1.6 eV off, no better than no change), and oxynitrides, the interface's own dipole and the other properties are unchecked.", "properties": {"barrier for holes": {"bar": "missed, with an error in a change of 0.63 eV, where 0.5 was allowed and predicting no change gives 1.03", "least_change_taken_as_resolved": "0.65 eV"}}, "failed": {"barrier for electrons": "an error in a change of 1.63 eV, against a bar of 0.50 and 1.60 for predicting no change"}}, "known_limit": "Against 12 measured cases on GaN and SiC, ten of this method's conduction edges were within about 0.8 eV, as often high as low. MgO's was about 3 eV too low, and that of an oxide of Al and Ti 1.5 eV too high. So a change in the barrier for electrons between insulators was no better than predicting none.", "caveats": ["By our own rule, a cell is partly crystallised if its cations' strongest Bragg peak is over half a perfect crystal's. Glassy ones have 0.15 to 0.4 of it, and some lie between.", "The hybrid's gaps of these glasses can miss those of real films by about 2 eV either way. Silica's is 9.9 eV against a measured 8.9 (Afanas'ev and Stesmans, 2000), and MgO's barriers on GaN are 2.3 eV for holes and 0.1 for electrons, against a measured 1.2 and 2.8 (Supardan and colleagues, 2019)."], "against_photoemission": "This very pair wasn't compared. In the check's Ga₂O₃ on GaN, the insulator's conduction edge over the channel's valence edge is 0.38 eV below one group's measured value, and the barrier for holes is within 0.1 eV of one group's measured value. Nitrogen moves the valence edge, and this design may miss by another amount.", "quench_ps": 13.8, "partly_crystallised": false, "strongest_bragg_peak_of_the_cations": 0.196, "barriers_ev": {"electrons": 1.039, "holes": 0.276}, "r2scan_gap_at_one_k_point_ev": 1.289, "largest_force_left_ev_angstrom": 0.048, "structure_from_learned_potential": {"lattice_angstrom": [[9.567, 5.524, 0.0], [-9.567, 5.524, 0.0], [0.0, 0.0, 47.42]], "sites_fractional": [["Ga", 0.0018, 0.5014, 0.5935], ["Ga", 0.1665, 0.8341, 0.5838], ["Ga", 0.0053, 0.0073, 0.5899], ["Ga", 0.1648, 0.3289, 0.5939], ["Ga", 0.3363, 0.6683, 0.591], ["Ga", 0.3344, 0.1713, 0.5886], ["Ga", 0.5044, 0.5061, 0.5908], ["Ga", 0.6677, 0.834, 0.5914], ["Ga", 0.5015, 0.0012, 0.5912], ["Ga", 0.6655, 0.3371, 0.5914], ["Ga", 0.8341, 0.6696, 0.5948], ["Ga", 0.8285, 0.1717, 0.5923], ["N", 0.168, 0.6673, 0.5778], ["N", 0.3349, 0.0012, 0.5778], ["N", 0.1694, 0.1718, 0.5761], ["N", 0.3321, 0.4993, 0.5788], ["N", 0.5005, 0.8352, 0.5777], ["N", 0.5027, 0.3381, 0.5768], ["N", 0.6729, 0.6713, 0.5777], ["N", 0.8331, 0.0045, 0.5789], ["N", 0.6636, 0.1697, 0.5779], ["N", 0.836, 0.5038, 0.58], ["N", 0.9993, 0.8343, 0.578], ["N", 0.9997, 0.335, 0.579], ["Ga", 0.1666, 0.6644, 0.5361], ["Ga", 0.3355, 0.0017, 0.5358], ["Ga", 0.1669, 0.1683, 0.536], ["Ga", 0.3327, 0.4987, 0.5374], ["Ga", 0.5003, 0.8333, 0.5367], ["Ga", 0.5013, 0.3348, 0.5363], ["Ga", 0.6678, 0.6673, 0.537], ["Ga", 0.8326, 0.0008, 0.5373], ["Ga", 0.667, 0.1675, 0.5368], ["Ga", 0.834, 0.501, 0.5379], ["Ga", 0.9973, 0.8328, 0.5362], ["Ga", 0.0004, 0.3333, 0.5377], ["N", 0.0, 0.5, 0.5234], ["N", 0.1667, 0.8333, 0.5234], ["N", 0.0, 0.0, 0.5234], ["N", 0.1667, 0.3333, 0.5234], ["N", 0.3333, 0.6667, 0.5234], ["N", 0.3333, 0.1667, 0.5234], ["N", 0.5, 0.5, 0.5234], ["N", 0.6667, 0.8333, 0.5234], ["N", 0.5, 0.0, 0.5234], ["N", 0.6667, 0.3333, 0.5234], ["N", 0.8333, 0.6667, 0.5234], ["N", 0.8333, 0.1667, 0.5234], ["Ga", 0.0, 0.5, 0.4821], ["Ga", 0.1667, 0.8333, 0.4821], ["Ga", 0.0, 0.0, 0.4821], ["Ga", 0.1667, 0.3333, 0.4821], ["Ga", 0.3333, 0.6667, 0.4821], ["Ga", 0.3333, 0.1667, 0.4821], ["Ga", 0.5, 0.5, 0.4821], ["Ga", 0.6667, 0.8333, 0.4821], ["Ga", 0.5, 0.0, 0.4821], ["Ga", 0.6667, 0.3333, 0.4821], ["Ga", 0.8333, 0.6667, 0.4821], ["Ga", 0.8333, 0.1667, 0.4821], ["N", 0.1667, 0.6667, 0.4686], ["N", 0.3333, 1.0, 0.4686], ["N", 0.1667, 0.1667, 0.4686], ["N", 0.3333, 0.5, 0.4686], ["N", 0.5, 0.8333, 0.4686], ["N", 0.5, 0.3333, 0.4686], ["N", 0.6667, 0.6667, 0.4686], ["N", 0.8333, 1.0, 0.4686], ["N", 0.6667, 0.1667, 0.4686], ["N", 0.8333, 0.5, 0.4686], ["N", 0.0, 0.8333, 0.4686], ["N", 1.0, 0.3333, 0.4686], ["Ga", 0.1667, 0.6667, 0.4274], ["Ga", 0.3333, 1.0, 0.4274], ["Ga", 0.1667, 0.1667, 0.4274], ["Ga", 0.3333, 0.5, 0.4274], ["Ga", 0.5, 0.8333, 0.4274], ["Ga", 0.5, 0.3333, 0.4274], ["Ga", 0.6667, 0.6667, 0.4274], ["Ga", 0.8333, 1.0, 0.4274], ["Ga", 0.6667, 0.1667, 0.4274], ["Ga", 0.8333, 0.5, 0.4274], ["Ga", 0.0, 0.8333, 0.4274], ["Ga", 1.0, 0.3333, 0.4274], ["N", 0.0, 0.5, 0.4139], ["N", 0.1667, 0.8333, 0.4139], ["N", 0.0, 0.0, 0.4139], ["N", 0.1667, 0.3333, 0.4139], ["N", 0.3333, 0.6667, 0.4139], ["N", 0.3333, 0.1667, 0.4139], ["N", 0.5, 0.5, 0.4139], ["N", 0.6667, 0.8333, 0.4139], ["N", 0.5, 0.0, 0.4139], ["N", 0.6667, 0.3333, 0.4139], ["N", 0.8333, 0.6667, 0.4139], ["N", 0.8333, 0.1667, 0.4139], ["Ga", 0.0, 0.5, 0.3726], ["Ga", 0.1667, 0.8333, 0.3726], ["Ga", 0.0, 0.0, 0.3726], ["Ga", 0.1667, 0.3333, 0.3726], ["Ga", 0.3333, 0.6667, 0.3726], ["Ga", 0.3333, 0.1667, 0.3726], ["Ga", 0.5, 0.5, 0.3726], ["Ga", 0.6667, 0.8333, 0.3726], ["Ga", 0.5, 0.0, 0.3726], ["Ga", 0.6667, 0.3333, 0.3726], ["Ga", 0.8333, 0.6667, 0.3726], ["Ga", 0.8333, 0.1667, 0.3726], ["N", 0.1667, 0.6667, 0.3591], ["N", 0.3333, 1.0, 0.3591], ["N", 0.1667, 0.1667, 0.3591], ["N", 0.3333, 0.5, 0.3591], ["N", 0.5, 0.8333, 0.3591], ["N", 0.5, 0.3333, 0.3591], ["N", 0.6667, 0.6667, 0.3591], ["N", 0.8333, 1.0, 0.3591], ["N", 0.6667, 0.1667, 0.3591], ["N", 0.8333, 0.5, 0.3591], ["N", 0.0, 0.8333, 0.3591], ["N", 1.0, 0.3333, 0.3591], ["H", 0.3333, 1.0, 0.3376], ["H", 0.1667, 0.1667, 0.3376], ["H", 0.3333, 0.5, 0.3376], ["H", 0.5, 0.8333, 0.3376], ["H", 0.6667, 0.6667, 0.3376], ["H", 0.6667, 0.1667, 0.3376], ["H", 0.8333, 0.5, 0.3376], ["H", 0.0, 0.8333, 0.3376], ["H", 1.0, 0.3333, 0.3376], ["Ga", 0.9992, 0.4919, 0.0002], ["Ga", 0.1612, 0.8331, 0.9973], ["Ga", 0.9965, 0.9967, 0.9999], ["Ga", 0.164, 0.3292, 0.9981], ["Ga", 0.3357, 0.6612, 0.0014], ["Ga", 0.3327, 0.1674, 0.0024], ["Ga", 0.5, 0.4994, 0.9997], ["Ga", 0.6647, 0.8297, 0.003], ["Ga", 0.4915, 0.9899, 0.0], ["Ga", 0.6635, 0.3272, 0.0018], ["Ga", 0.8345, 0.6591, 0.0022], ["Ga", 0.8246, 0.1559, 0.0019], ["N", 0.165, 0.6649, 0.0113], ["N", 0.3274, 0.9965, 0.0132], ["N", 0.1623, 0.1634, 0.0135], ["N", 0.3305, 0.4907, 0.0139], ["N", 0.4984, 0.8289, 0.0152], ["N", 0.5009, 0.3341, 0.0144], ["N", 0.6674, 0.6621, 0.014], ["N", 0.8321, 0.9943, 0.0148], ["N", 0.658, 0.158, 0.0138], ["N", 0.8345, 0.4928, 0.014], ["N", 0.997, 0.8302, 0.0134], ["N", 0.9966, 0.3264, 0.0135], ["Ga", 0.1665, 0.6671, 0.0539], ["Ga", 0.3324, 0.9991, 0.0545], ["Ga", 0.1657, 0.1668, 0.0546], ["Ga", 0.3329, 0.4979, 0.0548], ["Ga", 0.4998, 0.8332, 0.0556], ["Ga", 0.5002, 0.3341, 0.0552], ["Ga", 0.6664, 0.6656, 0.0552], ["Ga", 0.8339, 0.9994, 0.0555], ["Ga", 0.6652, 0.1651, 0.055], ["Ga", 0.8339, 0.4989, 0.0553], ["Ga", 0.0006, 0.8338, 0.0546], ["Ga", 0.0004, 0.3327, 0.0546], ["N", 0.0, 0.5, 0.0683], ["N", 0.1667, 0.8333, 0.0683], ["N", 0.0, 0.0, 0.0683], ["N", 0.1667, 0.3333, 0.0683], ["N", 0.3333, 0.6667, 0.0683], ["N", 0.3333, 0.1667, 0.0683], ["N", 0.5, 0.5, 0.0683], ["N", 0.6667, 0.8333, 0.0683], ["N", 0.5, 0.0, 0.0683], ["N", 0.6667, 0.3333, 0.0683], ["N", 0.8333, 0.6667, 0.0683], ["N", 0.8333, 0.1667, 0.0683], ["Ga", 0.0, 0.5, 0.1095], ["Ga", 0.1667, 0.8333, 0.1095], ["Ga", 0.0, 0.0, 0.1095], ["Ga", 0.1667, 0.3333, 0.1095], ["Ga", 0.3333, 0.6667, 0.1095], ["Ga", 0.3333, 0.1667, 0.1095], ["Ga", 0.5, 0.5, 0.1095], ["Ga", 0.6667, 0.8333, 0.1095], ["Ga", 0.5, 0.0, 0.1095], ["Ga", 0.6667, 0.3333, 0.1095], ["Ga", 0.8333, 0.6667, 0.1095], ["Ga", 0.8333, 0.1667, 0.1095], ["N", 0.1667, 0.6667, 0.123], ["N", 0.3333, 1.0, 0.123], ["N", 0.1667, 0.1667, 0.123], ["N", 0.3333, 0.5, 0.123], ["N", 0.5, 0.8333, 0.123], ["N", 0.5, 0.3333, 0.123], ["N", 0.6667, 0.6667, 0.123], ["N", 0.8333, 1.0, 0.123], ["N", 0.6667, 0.1667, 0.123], ["N", 0.8333, 0.5, 0.123], ["N", 0.0, 0.8333, 0.123], ["N", 1.0, 0.3333, 0.123], ["Ga", 0.1667, 0.6667, 0.1643], ["Ga", 0.3333, 1.0, 0.1643], ["Ga", 0.1667, 0.1667, 0.1643], ["Ga", 0.3333, 0.5, 0.1643], ["Ga", 0.5, 0.8333, 0.1643], ["Ga", 0.5, 0.3333, 0.1643], ["Ga", 0.6667, 0.6667, 0.1643], ["Ga", 0.8333, 1.0, 0.1643], ["Ga", 0.6667, 0.1667, 0.1643], ["Ga", 0.8333, 0.5, 0.1643], ["Ga", 0.0, 0.8333, 0.1643], ["Ga", 1.0, 0.3333, 0.1643], ["N", 0.0, 0.5, 0.1778], ["N", 0.1667, 0.8333, 0.1778], ["N", 0.0, 0.0, 0.1778], ["N", 0.1667, 0.3333, 0.1778], ["N", 0.3333, 0.6667, 0.1778], ["N", 0.3333, 0.1667, 0.1778], ["N", 0.5, 0.5, 0.1778], ["N", 0.6667, 0.8333, 0.1778], ["N", 0.5, 0.0, 0.1778], ["N", 0.6667, 0.3333, 0.1778], ["N", 0.8333, 0.6667, 0.1778], ["N", 0.8333, 0.1667, 0.1778], ["Ga", 0.0, 0.5, 0.2191], ["Ga", 0.1667, 0.8333, 0.2191], ["Ga", 0.0, 0.0, 0.2191], ["Ga", 0.1667, 0.3333, 0.2191], ["Ga", 0.3333, 0.6667, 0.2191], ["Ga", 0.3333, 0.1667, 0.2191], ["Ga", 0.5, 0.5, 0.2191], ["Ga", 0.6667, 0.8333, 0.2191], ["Ga", 0.5, 0.0, 0.2191], ["Ga", 0.6667, 0.3333, 0.2191], ["Ga", 0.8333, 0.6667, 0.2191], ["Ga", 0.8333, 0.1667, 0.2191], ["N", 0.1667, 0.6667, 0.2326], ["N", 0.3333, 1.0, 0.2326], ["N", 0.1667, 0.1667, 0.2326], ["N", 0.3333, 0.5, 0.2326], ["N", 0.5, 0.8333, 0.2326], ["N", 0.5, 0.3333, 0.2326], ["N", 0.6667, 0.6667, 0.2326], ["N", 0.8333, 1.0, 0.2326], ["N", 0.6667, 0.1667, 0.2326], ["N", 0.8333, 0.5, 0.2326], ["N", 0.0, 0.8333, 0.2326], ["N", 1.0, 0.3333, 0.2326], ["H", 0.3333, 1.0, 0.2541], ["H", 0.1667, 0.1667, 0.2541], ["H", 0.3333, 0.5, 0.2541], ["H", 0.5, 0.8333, 0.2541], ["H", 0.6667, 0.6667, 0.2541], ["H", 0.6667, 0.1667, 0.2541], ["H", 0.8333, 0.5, 0.2541], ["H", 0.0, 0.8333, 0.2541], ["H", 1.0, 0.3333, 0.2541], ["Ga", 0.0242, 0.8843, 0.9343], ["O", 0.2987, 0.1056, 0.7191], ["O", 0.7733, 0.9677, 0.7276], ["Mg", 0.3336, 0.0258, 0.7513], ["O", 0.8828, 0.5887, 0.7431], ["O", 0.0787, 0.6976, 0.8048], ["O", 0.5961, 0.8938, 0.9168], ["Mg", 0.7687, 0.3066, 0.7871], ["Ga", 0.2938, 0.7438, 0.8323], ["Mg", 0.2997, 0.9001, 0.9354], ["O", 0.3703, 0.5931, 0.7841], ["Mg", 0.3721, 0.0646, 0.8183], ["O", 0.3495, 0.1844, 0.6268], ["Ga", 0.5497, 0.7008, 0.8536], ["O", 0.3684, 0.1801, 0.7787], ["O", 0.909, 0.1874, 0.9122], ["O", 0.6007, 0.3028, 0.8544], ["Ga", 0.0381, 0.7077, 0.7654], ["Ga", 0.99, 0.2283, 0.8193], ["Ga", 0.4715, 0.9867, 0.6975], ["Mg", 0.8596, 0.709, 0.7117], ["O", 0.3435, 0.21, 0.9642], ["O", 0.7222, 0.8165, 0.8706], ["O", 0.1972, 0.5311, 0.6826], ["Ga", 0.3704, 0.1423, 0.893], ["Ga", 0.1453, 0.883, 0.8709], ["O", 0.465, 0.5187, 0.8404], ["O", 0.1245, 0.0621, 0.6778], ["O", 0.6887, 0.7183, 0.7545], ["O", 0.8218, 0.8106, 0.9224], ["N", 0.3883, 0.3149, 0.6771], ["Ga", 0.9218, 0.0261, 0.7033], ["Ga", 0.5697, 0.7071, 0.7824], ["Ga", 0.1506, 0.9309, 0.6995], ["Mg", 0.6278, 0.4688, 0.829], ["Mg", 0.3052, 0.7119, 0.6994], ["O", 0.9059, 0.4399, 0.6915], ["N", 0.2822, 0.0627, 0.8591], ["O", 0.038, 0.5275, 0.6317], ["Mg", 0.9618, 0.8822, 0.655], ["O", 0.9796, 0.8545, 0.8499], ["O", 0.0043, 0.7637, 0.6813], ["N", 0.1859, 0.2791, 0.8139], ["Ga", 0.8299, 0.4788, 0.9454], ["Mg", 0.2253, 0.2363, 0.7089], ["O", 0.4814, 0.9932, 0.7369], ["Ga", 0.6512, 0.171, 0.6487], ["Mg", 0.9447, 0.1342, 0.6467], ["Ga", 0.502, 0.8301, 0.645], ["O", 0.8107, 0.4543, 0.9088], ["O", 0.213, 0.82, 0.7531], ["Mg", 0.8113, 0.0014, 0.8552], ["O", 0.1843, 0.0651, 0.918], ["Ga", 0.6235, 0.971, 0.8087], ["Mg", 0.7762, 0.3831, 0.7239], ["Ga", 0.5146, 0.9297, 0.8863], ["Ga", 0.22, 0.1973, 0.65], ["O", 0.8355, 0.6406, 0.9623], ["Ga", 0.243, 0.6492, 0.8853], ["N", 0.4852, 0.3199, 0.9074], ["N", 0.1467, 0.3245, 0.957], ["O", 0.0049, 0.0119, 0.9601], ["O", 0.5609, 0.4898, 0.7881], ["N", 0.4168, 0.7557, 0.8653], ["O", 0.3943, 0.8934, 0.8088], ["Mg", 0.6747, 0.051, 0.7444], ["Ga", 0.1763, 0.177, 0.9456], ["Mg", 0.2051, 0.5272, 0.939], ["O", 0.9605, 0.3446, 0.7965], ["O", 0.6026, 0.7894, 0.8183], ["O", 0.2857, 0.7202, 0.922], ["O", 0.0355, 0.2287, 0.7024], ["N", 0.1494, 0.317, 0.6343], ["Ga", 0.7032, 0.22, 0.8468], ["O", 0.593, 0.8964, 0.7728], ["Ga", 0.8415, 0.7497, 0.8809], ["O", 0.0289, 0.1214, 0.7642], ["O", 0.5138, 0.9948, 0.6306], ["Mg", 0.616, 0.7643, 0.7164], ["Ga", 0.6547, 0.4127, 0.8877], ["O", 0.6632, 0.3387, 0.9626], ["Ga", 0.3068, 0.4729, 0.8182], ["O", 0.4442, 0.9327, 0.9636], ["O", 0.9246, 0.789, 0.781], ["O", 0.7242, 0.5752, 0.8666], ["Ga", 0.475, 0.8005, 0.9453], ["Ga", 0.4971, 0.3471, 0.6449], ["Ga", 0.0421, 0.4031, 0.703], ["O", 0.0063, 0.1698, 0.8588], ["O", 0.8482, 0.9655, 0.669], ["O", 0.4112, 0.0013, 0.9031], ["O", 0.6457, 0.3226, 0.6312], ["O", 0.1367, 0.8451, 0.9588], ["O", 0.7903, 0.4761, 0.8051], ["Ga", 0.1844, 0.4975, 0.6449], ["Ga", 0.6997, 0.6848, 0.9489], ["O", 0.1373, 0.4647, 0.8978], ["Mg", 0.7837, 0.9847, 0.934], ["O", 0.2812, 0.8737, 0.6916], ["O", 0.5429, 0.5145, 0.9598], ["O", 0.5369, 0.5119, 0.6288], ["O", 0.6913, 0.6734, 0.6922], ["Ga", 0.0229, 0.829, 0.8137], ["O", 0.825, 0.0557, 0.8153], ["Mg", 0.9876, 0.504, 0.8217], ["Mg", 0.6737, 0.6732, 0.6519], ["O", 0.1632, 0.7299, 0.8611], ["O", 0.8081, 0.1796, 0.6316], ["O", 0.8959, 0.3405, 0.8527], ["O", 0.9893, 0.914, 0.7226], ["O", 0.6599, 0.8177, 0.9637], ["O", 0.1627, 0.0116, 0.8082], ["O", 0.6272, 0.147, 0.8106], ["O", 0.7955, 0.2507, 0.7492], ["Ga", 0.5074, 0.3372, 0.9453], ["O", 0.4054, 0.6892, 0.7316], ["O", 0.1129, 0.4529, 0.7401], ["O", 0.6393, 0.8065, 0.6296], ["Mg", 0.9485, 0.5886, 0.6606], ["O", 0.3229, 0.365, 0.7428], ["O", 0.9809, 0.4585, 0.9591], ["O", 0.8104, 0.1315, 0.9638], ["O", 0.8513, 0.6904, 0.6335], ["Ga", 0.1843, 0.1614, 0.7847], ["Mg", 0.3908, 0.817, 0.7626], ["Ga", 0.9605, 0.2743, 0.9466], ["O", 0.1992, 0.5498, 0.8306], ["O", 0.3648, 0.6365, 0.9644], ["Ga", 0.4735, 0.2408, 0.7004], ["Ga", 0.9909, 0.3041, 0.8815], ["Mg", 0.758, 0.593, 0.7741], ["Mg", 0.1543, 0.128, 0.8443], ["Mg", 0.9832, 0.2745, 0.7589], ["O", 0.0366, 0.0337, 0.6271], ["O", 0.5019, 0.8388, 0.6836], ["O", 0.5806, 0.3448, 0.7324], ["O", 0.0188, 0.7953, 0.9003], ["Ga", 0.4709, 0.3578, 0.7606], ["N", 0.5904, 0.1697, 0.6857], ["Ga", 0.2988, 0.5166, 0.7478], ["O", 0.6619, 0.0509, 0.8631], ["O", 0.337, 0.6718, 0.6306], ["Mg", 0.8803, 0.9169, 0.7574]]}, "structure_after_r2scan": {"lattice_angstrom": [[9.567, 5.524, 0.0], [-9.567, 5.524, 0.0], [0.0, 0.0, 47.42]], "sites_fractional": [["Ga", 0.0019, 0.5016, 0.5935], ["Ga", 0.1672, 0.8346, 0.5845], ["Ga", 0.005, 0.0078, 0.5901], ["Ga", 0.1657, 0.3292, 0.594], ["Ga", 0.337, 0.669, 0.591], ["Ga", 0.3347, 0.1719, 0.5887], ["Ga", 0.5054, 0.5064, 0.591], ["Ga", 0.6676, 0.8341, 0.5914], ["Ga", 0.5026, 0.0017, 0.5913], ["Ga", 0.666, 0.3371, 0.5915], ["Ga", 0.8345, 0.6702, 0.5947], ["Ga", 0.8299, 0.1716, 0.5929], ["N", 0.1685, 0.6677, 0.5778], ["N", 0.3357, 0.0018, 0.5779], ["N", 0.17, 0.1721, 0.5761], ["N", 0.3335, 0.5002, 0.5788], ["N", 0.5008, 0.8356, 0.5775], ["N", 0.5036, 0.3386, 0.5768], ["N", 0.6731, 0.6717, 0.5776], ["N", 0.8328, 0.0046, 0.5788], ["N", 0.6651, 0.1701, 0.578], ["N", 0.8363, 0.504, 0.5798], ["N", 0.0001, 0.8351, 0.578], ["N", 0.0003, 0.3352, 0.5791], ["Ga", 0.1667, 0.6645, 0.5363], ["Ga", 0.3355, 0.0017, 0.5361], ["Ga", 0.1669, 0.1684, 0.5362], ["Ga", 0.3329, 0.4987, 0.5376], ["Ga", 0.5003, 0.8334, 0.5368], ["Ga", 0.5015, 0.335, 0.5365], ["Ga", 0.6678, 0.6673, 0.5371], ["Ga", 0.8325, 0.0009, 0.5375], ["Ga", 0.6672, 0.1677, 0.5371], ["Ga", 0.834, 0.501, 0.5381], ["Ga", 0.9974, 0.8329, 0.5365], ["Ga", 0.0003, 0.3332, 0.5379], ["N", 0.0, 0.5, 0.5234], ["N", 0.1667, 0.8333, 0.5234], ["N", 0.0, 0.0, 0.5234], ["N", 0.1667, 0.3333, 0.5234], ["N", 0.3333, 0.6667, 0.5234], ["N", 0.3333, 0.1667, 0.5234], ["N", 0.5, 0.5, 0.5234], ["N", 0.6667, 0.8333, 0.5234], ["N", 0.5, 0.0, 0.5234], ["N", 0.6667, 0.3333, 0.5234], ["N", 0.8333, 0.6667, 0.5234], ["N", 0.8333, 0.1667, 0.5234], ["Ga", 0.0, 0.5, 0.4821], ["Ga", 0.1667, 0.8333, 0.4821], ["Ga", 0.0, 0.0, 0.4821], ["Ga", 0.1667, 0.3333, 0.4821], ["Ga", 0.3333, 0.6667, 0.4821], ["Ga", 0.3333, 0.1667, 0.4821], ["Ga", 0.5, 0.5, 0.4821], ["Ga", 0.6667, 0.8333, 0.4821], ["Ga", 0.5, 0.0, 0.4821], ["Ga", 0.6667, 0.3333, 0.4821], ["Ga", 0.8333, 0.6667, 0.4821], ["Ga", 0.8333, 0.1667, 0.4821], ["N", 0.1667, 0.6667, 0.4686], ["N", 0.3333, 1.0, 0.4686], ["N", 0.1667, 0.1667, 0.4686], ["N", 0.3333, 0.5, 0.4686], ["N", 0.5, 0.8333, 0.4686], ["N", 0.5, 0.3333, 0.4686], ["N", 0.6667, 0.6667, 0.4686], ["N", 0.8333, 1.0, 0.4686], ["N", 0.6667, 0.1667, 0.4686], ["N", 0.8333, 0.5, 0.4686], ["N", 0.0, 0.8333, 0.4686], ["N", 1.0, 0.3333, 0.4686], ["Ga", 0.1667, 0.6667, 0.4274], ["Ga", 0.3333, 1.0, 0.4274], ["Ga", 0.1667, 0.1667, 0.4274], ["Ga", 0.3333, 0.5, 0.4274], ["Ga", 0.5, 0.8333, 0.4274], ["Ga", 0.5, 0.3333, 0.4274], ["Ga", 0.6667, 0.6667, 0.4274], ["Ga", 0.8333, 1.0, 0.4274], ["Ga", 0.6667, 0.1667, 0.4274], ["Ga", 0.8333, 0.5, 0.4274], ["Ga", 0.0, 0.8333, 0.4274], ["Ga", 1.0, 0.3333, 0.4274], ["N", 0.0, 0.5, 0.4139], ["N", 0.1667, 0.8333, 0.4139], ["N", 0.0, 0.0, 0.4139], ["N", 0.1667, 0.3333, 0.4139], ["N", 0.3333, 0.6667, 0.4139], ["N", 0.3333, 0.1667, 0.4139], ["N", 0.5, 0.5, 0.4139], ["N", 0.6667, 0.8333, 0.4139], ["N", 0.5, 0.0, 0.4139], ["N", 0.6667, 0.3333, 0.4139], ["N", 0.8333, 0.6667, 0.4139], ["N", 0.8333, 0.1667, 0.4139], ["Ga", 0.0, 0.5, 0.3726], ["Ga", 0.1667, 0.8333, 0.3726], ["Ga", 0.0, 0.0, 0.3726], ["Ga", 0.1667, 0.3333, 0.3726], ["Ga", 0.3333, 0.6667, 0.3726], ["Ga", 0.3333, 0.1667, 0.3726], ["Ga", 0.5, 0.5, 0.3726], ["Ga", 0.6667, 0.8333, 0.3726], ["Ga", 0.5, 0.0, 0.3726], ["Ga", 0.6667, 0.3333, 0.3726], ["Ga", 0.8333, 0.6667, 0.3726], ["Ga", 0.8333, 0.1667, 0.3726], ["N", 0.1667, 0.6667, 0.3591], ["N", 0.3333, 1.0, 0.3591], ["N", 0.1667, 0.1667, 0.3591], ["N", 0.3333, 0.5, 0.3591], ["N", 0.5, 0.8333, 0.3591], ["N", 0.5, 0.3333, 0.3591], ["N", 0.6667, 0.6667, 0.3591], ["N", 0.8333, 1.0, 0.3591], ["N", 0.6667, 0.1667, 0.3591], ["N", 0.8333, 0.5, 0.3591], ["N", 0.0, 0.8333, 0.3591], ["N", 1.0, 0.3333, 0.3591], ["H", 0.3333, 1.0, 0.3376], ["H", 0.1667, 0.1667, 0.3376], ["H", 0.3333, 0.5, 0.3376], ["H", 0.5, 0.8333, 0.3376], ["H", 0.6667, 0.6667, 0.3376], ["H", 0.6667, 0.1667, 0.3376], ["H", 0.8333, 0.5, 0.3376], ["H", 0.0, 0.8333, 0.3376], ["H", 1.0, 0.3333, 0.3376], ["Ga", 0.9992, 0.4935, 1.0], ["Ga", 0.1623, 0.8352, 0.997], ["Ga", 0.9977, 0.9987, 0.9999], ["Ga", 0.1648, 0.3316, 0.9979], ["Ga", 0.3367, 0.6633, 0.001], ["Ga", 0.3336, 0.1695, 0.0023], ["Ga", 0.5012, 0.5016, 0.9993], ["Ga", 0.6656, 0.8319, 0.0027], ["Ga", 0.4921, 0.9915, 0.9999], ["Ga", 0.6639, 0.3288, 0.0015], ["Ga", 0.8353, 0.6613, 0.0021], ["Ga", 0.8259, 0.1578, 0.0018], ["N", 0.1658, 0.6664, 0.0112], ["N", 0.3283, 0.9986, 0.0132], ["N", 0.1633, 0.1655, 0.0135], ["N", 0.332, 0.493, 0.0137], ["N", 0.4992, 0.8306, 0.0151], ["N", 0.5018, 0.3363, 0.0143], ["N", 0.6681, 0.6641, 0.014], ["N", 0.8331, 0.996, 0.0148], ["N", 0.6591, 0.1599, 0.0137], ["N", 0.8347, 0.4946, 0.0141], ["N", 0.9982, 0.8321, 0.0134], ["N", 0.9976, 0.3285, 0.0135], ["Ga", 0.1666, 0.6673, 0.0537], ["Ga", 0.3324, 0.9993, 0.0543], ["Ga", 0.1658, 0.1671, 0.0545], ["Ga", 0.333, 0.4982, 0.0545], ["Ga", 0.4998, 0.8333, 0.0554], ["Ga", 0.5003, 0.3344, 0.0551], ["Ga", 0.6664, 0.6659, 0.055], ["Ga", 0.834, 0.9995, 0.0553], ["Ga", 0.6651, 0.1653, 0.0548], ["Ga", 0.8338, 0.4991, 0.0551], ["Ga", 0.0006, 0.8341, 0.0545], ["Ga", 0.0005, 0.3329, 0.0546], ["N", 0.0, 0.5, 0.0683], ["N", 0.1667, 0.8333, 0.0683], ["N", 0.0, 0.0, 0.0683], ["N", 0.1667, 0.3333, 0.0683], ["N", 0.3333, 0.6667, 0.0683], ["N", 0.3333, 0.1667, 0.0683], ["N", 0.5, 0.5, 0.0683], ["N", 0.6667, 0.8333, 0.0683], ["N", 0.5, 0.0, 0.0683], ["N", 0.6667, 0.3333, 0.0683], ["N", 0.8333, 0.6667, 0.0683], ["N", 0.8333, 0.1667, 0.0683], ["Ga", 0.0, 0.5, 0.1095], ["Ga", 0.1667, 0.8333, 0.1095], ["Ga", 0.0, 0.0, 0.1095], ["Ga", 0.1667, 0.3333, 0.1095], ["Ga", 0.3333, 0.6667, 0.1095], ["Ga", 0.3333, 0.1667, 0.1095], ["Ga", 0.5, 0.5, 0.1095], ["Ga", 0.6667, 0.8333, 0.1095], ["Ga", 0.5, 0.0, 0.1095], ["Ga", 0.6667, 0.3333, 0.1095], ["Ga", 0.8333, 0.6667, 0.1095], ["Ga", 0.8333, 0.1667, 0.1095], ["N", 0.1667, 0.6667, 0.123], ["N", 0.3333, 1.0, 0.123], ["N", 0.1667, 0.1667, 0.123], ["N", 0.3333, 0.5, 0.123], ["N", 0.5, 0.8333, 0.123], ["N", 0.5, 0.3333, 0.123], ["N", 0.6667, 0.6667, 0.123], ["N", 0.8333, 1.0, 0.123], ["N", 0.6667, 0.1667, 0.123], ["N", 0.8333, 0.5, 0.123], ["N", 0.0, 0.8333, 0.123], ["N", 1.0, 0.3333, 0.123], ["Ga", 0.1667, 0.6667, 0.1643], ["Ga", 0.3333, 1.0, 0.1643], ["Ga", 0.1667, 0.1667, 0.1643], ["Ga", 0.3333, 0.5, 0.1643], ["Ga", 0.5, 0.8333, 0.1643], ["Ga", 0.5, 0.3333, 0.1643], ["Ga", 0.6667, 0.6667, 0.1643], ["Ga", 0.8333, 1.0, 0.1643], ["Ga", 0.6667, 0.1667, 0.1643], ["Ga", 0.8333, 0.5, 0.1643], ["Ga", 0.0, 0.8333, 0.1643], ["Ga", 1.0, 0.3333, 0.1643], ["N", 0.0, 0.5, 0.1778], ["N", 0.1667, 0.8333, 0.1778], ["N", 0.0, 0.0, 0.1778], ["N", 0.1667, 0.3333, 0.1778], ["N", 0.3333, 0.6667, 0.1778], ["N", 0.3333, 0.1667, 0.1778], ["N", 0.5, 0.5, 0.1778], ["N", 0.6667, 0.8333, 0.1778], ["N", 0.5, 0.0, 0.1778], ["N", 0.6667, 0.3333, 0.1778], ["N", 0.8333, 0.6667, 0.1778], ["N", 0.8333, 0.1667, 0.1778], ["Ga", 0.0, 0.5, 0.2191], ["Ga", 0.1667, 0.8333, 0.2191], ["Ga", 0.0, 0.0, 0.2191], ["Ga", 0.1667, 0.3333, 0.2191], ["Ga", 0.3333, 0.6667, 0.2191], ["Ga", 0.3333, 0.1667, 0.2191], ["Ga", 0.5, 0.5, 0.2191], ["Ga", 0.6667, 0.8333, 0.2191], ["Ga", 0.5, 0.0, 0.2191], ["Ga", 0.6667, 0.3333, 0.2191], ["Ga", 0.8333, 0.6667, 0.2191], ["Ga", 0.8333, 0.1667, 0.2191], ["N", 0.1667, 0.6667, 0.2326], ["N", 0.3333, 1.0, 0.2326], ["N", 0.1667, 0.1667, 0.2326], ["N", 0.3333, 0.5, 0.2326], ["N", 0.5, 0.8333, 0.2326], ["N", 0.5, 0.3333, 0.2326], ["N", 0.6667, 0.6667, 0.2326], ["N", 0.8333, 1.0, 0.2326], ["N", 0.6667, 0.1667, 0.2326], ["N", 0.8333, 0.5, 0.2326], ["N", 0.0, 0.8333, 0.2326], ["N", 1.0, 0.3333, 0.2326], ["H", 0.3333, 1.0, 0.2541], ["H", 0.1667, 0.1667, 0.2541], ["H", 0.3333, 0.5, 0.2541], ["H", 0.5, 0.8333, 0.2541], ["H", 0.6667, 0.6667, 0.2541], ["H", 0.6667, 0.1667, 0.2541], ["H", 0.8333, 0.5, 0.2541], ["H", 0.0, 0.8333, 0.2541], ["H", 1.0, 0.3333, 0.2541], ["Ga", 0.0263, 0.8892, 0.934], ["O", 0.2974, 0.1062, 0.7188], ["O", 0.7717, 0.9709, 0.7275], ["Mg", 0.3321, 0.0285, 0.7511], ["O", 0.8812, 0.5919, 0.7433], ["O", 0.0816, 0.7069, 0.8045], ["O", 0.5974, 0.8992, 0.9167], ["Mg", 0.7721, 0.3175, 0.7873], ["Ga", 0.2963, 0.7529, 0.832], ["Mg", 0.3011, 0.9037, 0.935], ["O", 0.3733, 0.5984, 0.784], ["Mg", 0.3671, 0.0689, 0.8176], ["O", 0.3507, 0.1877, 0.6266], ["Ga", 0.5515, 0.7094, 0.8535], ["O", 0.3654, 0.1805, 0.7785], ["O", 0.9098, 0.1941, 0.9123], ["O", 0.6032, 0.3089, 0.8547], ["Ga", 0.0371, 0.7134, 0.7654], ["Ga", 0.9918, 0.2407, 0.8202], ["Ga", 0.47, 0.9868, 0.697], ["Mg", 0.8599, 0.7104, 0.7115], ["O", 0.3439, 0.214, 0.9643], ["O", 0.7237, 0.8242, 0.8708], ["O", 0.195, 0.5337, 0.6823], ["Ga", 0.3713, 0.1468, 0.8925], ["Ga", 0.1439, 0.8887, 0.8703], ["O", 0.468, 0.5279, 0.8401], ["O", 0.1262, 0.0601, 0.6769], ["O", 0.6872, 0.7233, 0.7552], ["O", 0.8232, 0.8159, 0.9225], ["N", 0.3896, 0.3167, 0.6771], ["Ga", 0.9181, 0.0244, 0.703], ["Ga", 0.5709, 0.722, 0.7825], ["Ga", 0.1509, 0.9308, 0.6994], ["Mg", 0.6298, 0.4741, 0.8289], ["Mg", 0.3036, 0.7127, 0.6998], ["O", 0.9046, 0.4402, 0.6916], ["N", 0.2823, 0.0685, 0.8588], ["O", 0.0382, 0.5285, 0.6315], ["Mg", 0.9636, 0.8842, 0.6548], ["O", 0.9773, 0.8574, 0.8497], ["O", 0.0037, 0.7636, 0.6811], ["N", 0.1859, 0.2876, 0.8134], ["Ga", 0.8285, 0.4816, 0.9453], ["Mg", 0.2238, 0.2367, 0.7092], ["O", 0.4794, 0.9958, 0.7363], ["Ga", 0.6527, 0.1714, 0.6489], ["Mg", 0.9497, 0.1403, 0.6489], ["Ga", 0.5022, 0.8306, 0.6453], ["O", 0.8091, 0.4581, 0.9087], ["O", 0.21, 0.8226, 0.7517], ["Mg", 0.8141, 0.0073, 0.8546], ["O", 0.1854, 0.0702, 0.9179], ["Ga", 0.6293, 0.9831, 0.8086], ["Mg", 0.7785, 0.3891, 0.7245], ["Ga", 0.5173, 0.9367, 0.886], ["Ga", 0.2238, 0.2017, 0.6506], ["O", 0.8359, 0.6439, 0.9624], ["Ga", 0.2451, 0.656, 0.8846], ["N", 0.4829, 0.3259, 0.9071], ["N", 0.1471, 0.3286, 0.957], ["O", 0.0082, 0.0157, 0.9603], ["O", 0.5619, 0.4856, 0.7883], ["N", 0.4189, 0.7643, 0.8649], ["O", 0.3922, 0.901, 0.808], ["Mg", 0.6744, 0.0575, 0.7437], ["Ga", 0.1769, 0.1811, 0.9456], ["Mg", 0.2149, 0.5292, 0.9376], ["O", 0.9636, 0.3556, 0.7966], ["O", 0.6071, 0.8016, 0.8185], ["O", 0.2903, 0.7249, 0.9218], ["O", 0.0335, 0.2274, 0.6978], ["N", 0.1534, 0.3203, 0.6342], ["Ga", 0.7059, 0.227, 0.8468], ["O", 0.5929, 0.9055, 0.7727], ["Ga", 0.8421, 0.756, 0.8806], ["O", 0.0315, 0.1284, 0.7624], ["O", 0.5165, 0.9955, 0.6304], ["Mg", 0.6151, 0.7659, 0.7165], ["Ga", 0.6538, 0.4188, 0.8876], ["O", 0.662, 0.341, 0.9625], ["Ga", 0.3093, 0.4805, 0.8182], ["O", 0.4438, 0.9346, 0.9636], ["O", 0.9253, 0.7951, 0.7806], ["O", 0.7233, 0.5815, 0.8669], ["Ga", 0.4754, 0.8044, 0.9448], ["Ga", 0.4997, 0.3475, 0.6453], ["Ga", 0.0408, 0.4014, 0.7024], ["O", 0.0091, 0.1745, 0.8594], ["O", 0.8457, 0.9622, 0.6686], ["O", 0.4154, 0.0091, 0.9033], ["O", 0.6471, 0.3221, 0.631], ["O", 0.1383, 0.8491, 0.9587], ["O", 0.796, 0.4867, 0.8057], ["Ga", 0.1854, 0.4993, 0.6448], ["Ga", 0.7015, 0.6891, 0.9486], ["O", 0.1413, 0.4706, 0.8973], ["Mg", 0.7841, 0.9895, 0.9336], ["O", 0.2804, 0.8739, 0.6905], ["O", 0.5451, 0.518, 0.9596], ["O", 0.5402, 0.5123, 0.6288], ["O", 0.6909, 0.6745, 0.6925], ["Ga", 0.0222, 0.835, 0.8135], ["O", 0.8297, 0.0658, 0.815], ["Mg", 0.9921, 0.515, 0.822], ["Mg", 0.675, 0.6755, 0.6522], ["O", 0.1642, 0.7366, 0.861], ["O", 0.8107, 0.1803, 0.6319], ["O", 0.9004, 0.3442, 0.8524], ["O", 0.9878, 0.9152, 0.7222], ["O", 0.6619, 0.8216, 0.9637], ["O", 0.1577, 0.0188, 0.8082], ["O", 0.6324, 0.157, 0.8105], ["O", 0.797, 0.2563, 0.7495], ["Ga", 0.5068, 0.3397, 0.945], ["O", 0.405, 0.6921, 0.7318], ["O", 0.1148, 0.4491, 0.7391], ["O", 0.6369, 0.8046, 0.6293], ["Mg", 0.9506, 0.5885, 0.6611], ["O", 0.3243, 0.3665, 0.7429], ["O", 0.976, 0.4589, 0.9595], ["O", 0.8129, 0.1347, 0.9639], ["O", 0.8522, 0.6923, 0.6332], ["Ga", 0.1833, 0.1686, 0.7843], ["Mg", 0.3891, 0.8221, 0.7627], ["Ga", 0.9611, 0.2803, 0.9466], ["O", 0.2024, 0.5585, 0.8306], ["O", 0.3681, 0.6398, 0.9642], ["Ga", 0.4735, 0.2411, 0.7006], ["Ga", 0.9943, 0.3093, 0.8817], ["Mg", 0.7567, 0.599, 0.7745], ["Mg", 0.1567, 0.1371, 0.8438], ["Mg", 0.9836, 0.2806, 0.7601], ["O", 0.0353, 0.0362, 0.627], ["O", 0.5016, 0.8386, 0.6837], ["O", 0.5805, 0.3447, 0.7322], ["O", 0.0197, 0.8009, 0.9], ["Ga", 0.4718, 0.358, 0.7606], ["N", 0.5888, 0.1692, 0.6853], ["Ga", 0.3015, 0.5188, 0.748], ["O", 0.6645, 0.0574, 0.8627], ["O", 0.3374, 0.6735, 0.6304], ["Mg", 0.8818, 0.9228, 0.7572]]}, "definitions": "The barrier for holes is the channel's valence edge less the insulator's, and that for electrons is the insulator's conduction edge less the channel's. By our own rule, the glass's valence edge passes over one filled level for every 20 anions, which in oxides usually puts it 0.2 to 0.7 eV under the highest, and with nitrogen can put it further. Its conduction edge passes over up to as many empty levels that are spread over fewer than ten atoms.", "run_times": ["r²SCAN and HSE06 on the channel's crystal (4 atoms): 11 s on 16 vCPUs (Intel Xeon).", "melt, quench and vibrations of the glass with PET-MAD, 6 runs (130 atoms): 2,520 to 3,074 s each on 4 vCPUs (AMD EPYC).", "r²SCAN relaxation of the glass in the DFT code, 6 runs (130 atoms): 175 to 736 s each on 16 vCPUs (Intel Xeon).", "levels of the glass in the DFT code, once with HSE06 and twice with dielectric-dependent PBE0, 6 runs (130 atoms): 606 to 897 s each on 16 vCPUs (Intel Xeon).", "melt and quench of the insulator on the channel with PET-MAD, 10 runs (311 atoms): 611 to 3,548 s each on 16 vCPUs (AMD EPYC, Intel Xeon).", "r²SCAN relaxation of the stack in the DFT code, 10 runs (401 atoms): 311 to 645 s each on 16 vCPUs (AMD EPYC, Intel Xeon)."]}